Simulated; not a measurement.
{"formula": "Mn2Pd9As", "space_group": "P4/mmm", "property": "relaxed structure and formation energy", "method": {"name": "r²SCAN", "program": "dft", "known_error": "On magnetic metals in our tests, it missed measured formation enthalpies by 0.08 eV per atom and volumes by 2% on average. Its competing phases and elements may have used any of our builds. Put on one zero, their energies agreed within 0.13 meV per atom in nine of ten, but about one magnetic run in fifty ended in another state."}, "notes": ["A learned potential took the relaxation's first steps, and DFT finished it. No distortion of lower symmetry was looked for, except any that an order of spins or orbitals brings, so the crystal may be unstable against one.", "The hull is built from a list of measured and predicted phases of these elements, in the same method. Most of those were relaxed by a learned potential and then loosely by DFT, which in a few left the potential's cell as it was.", "In our tests the cohesive energies of 22 transition metals missed by 0.4 eV per atom on average, and a compound carries its elements' errors in proportion.", "The states at the Fermi level are averaged over about 0.1 eV.", "A label such as Pd1 counts that element's sites, in the structure's order.", "Our list of phases has no other structure of this formula, so none was compared.", "r²SCAN can give a metal moments that are too large, or that the real one lacks, and can choose the wrong order."], "caution": "Some of these results are doubtful; see the notes after them.", "structure": {"cell": {"a": 3.906, "c": 11.729}, "sites": [["Mn", "2g", 0, 0, 0.3359], ["Pd", "1c", 0.5, 0.5, 0], ["Pd", "2e", 0, 0.5, 0.5], ["Pd", "2h", 0.5, 0.5, 0.3329], ["Pd", "4i", 0, 0.5, 0.1666], ["As", "1a", 0, 0, 0]], "relaxed_in": "r²SCAN", "before_relaxation": {"source": "a guess, made by putting other elements into a known structure and scaling its cell", "space_group": "P4/mmm", "cell": {"a": 3.916, "c": 11.677}, "sites": [["Mn", "2g", 0, 0, 0.342], ["Pd", "1c", 0.5, 0.5, 0], ["Pd", "2e", 0, 0.5, 0.5], ["Pd", "2h", 0.5, 0.5, 0.3385], ["Pd", "4i", 0, 0.5, 0.1789], ["As", "1a", 0, 0, 0]]}}, "values": {"formation_energy_eV_per_atom": -0.31, "energy_above_hull_meV_per_atom": 77, "cohesive_energy_eV_per_atom": 4.16, "band_gap_eV": 0.0, "states_at_fermi_level_per_eV_per_atom": 0.68, "unenhanced_sommerfeld_coefficient_mJ_per_K2_per_mol_of_atoms": 1.6, "density_g_per_cm3": 10.6, "volume_Å3_per_atom": 14.91, "magnetic_order": "ferromagnetic", "kind_of_order_is_decided_in_this_method": false, "net_moment_μB_per_formula_unit": 9.9, "dimensions_of_bonding": 3, "is_polar": false, "nearest_neighbours_Å": {"Mn–Pd": 2.74, "Pd–As": 2.76, "Pd–Pd": 2.76}, "neighbours": {"Mn": "12 Pd (4 at 2.74, 4 at 2.76 and 4 at 2.79 Å) [cuboctahedron]", "Pd1": "4 As at 2.76 Å and 8 Pd at 2.76 Å", "Pd2": "4 Mn at 2.74 Å and 8 Pd (4 at 2.76 and 4 at 2.77 Å) [cuboctahedron]", "Pd3": "8 Pd (4 at 2.76 and 4 at 2.77 Å) and 4 Mn at 2.76 Å [cuboctahedron]", "Pd4": "8 Pd at 2.76 Å, 2 As at 2.76 Å and 2 Mn at 2.79 Å", "As": "12 Pd at 2.76 Å [AsPd₁₂ cuboctahedron]"}, "shortest_distances_of_other_pairs_Å": {"Mn–Mn": 3.85}, "lowest_mixture_of_other_formulas": [{"formula": "MnPd5As", "space_group": "P4/mmm", "share_of_atoms": 0.583, "formation_energy_eV_per_atom": -0.448, "structure_is_from": "OQMD"}, {"formula": "Mn3Pd11", "space_group": "Cmmm", "share_of_atoms": 0.292, "formation_energy_eV_per_atom": -0.321, "structure_is_from": "our own calculations"}, {"formula": "MnPd5", "space_group": "Cmmm", "share_of_atoms": 0.125, "formation_energy_eV_per_atom": -0.261, "structure_is_by_analogy": true}], "energy_above_that_mixture_meV_per_atom": 77}, "notes_on_the_results": {"notes": ["Through its 4 As, Pd1 shares edges with 12 Pd, and corners with 20 Pd (Pd–As–Pd 120 to 180°). Through its 2 As, Pd4 shares edges with 3 Pd, and corners with 16 Pd (Pd–As–Pd 60 to 180°). That count leaves out Mn.", "The formation energy is relative to antiferromagnetic δ-Mn (lower in r²SCAN than its usual form), fcc Pd (ferromagnetic in r²SCAN, unlike the real metal; the moments lower that metal by about 10 meV per Pd atom) and black As (not its usual form).", "The magnetic order is undecided, since the lowest states are too close to rank with confidence."]}, "run_times": {"relaxation_and_ground_state": ["The learned potential PET-OMat, first guess at the structure, which DFT may not use (12 atoms): 10 s on 4 vCPUs (AMD EPYC).", "r²SCAN single point, 3 runs (12 atoms, spin-polarised): from 16 s (50 k-points) to 60 s (256 k-points, light settings) on 4 vCPUs, summing to 1.9 min.", "r²SCAN single point, 14 runs (spin-polarised): from 11 s (24 atoms, 128 k-points, light settings) to 2.6 min (48 atoms, 64 k-points, light settings) on 16 vCPUs, summing to 7.8 min.", "r²SCAN relaxation (12 atoms, 196 k-points, spin-polarised, 5 steps): 9 s on 16 vCPUs (AMD EPYC).", "r²SCAN single point with band energies (12 atoms, 648 k-points, bands at 126 k-points, spin-polarised): 65 s on 16 vCPUs (Intel Xeon).", "Together these used 2.6 vCPU-hours."]}}